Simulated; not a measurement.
{"formula": "HfTaN3", "space_group": "Pnma", "property": "refractive index and optical absorption", "method": {"name": "r²SCAN by independent particles, moved to HSE06's gap, without excitons, local fields, phonons or spin–orbit coupling", "program": "dft", "known_error": "In our tests on 54 crystals with direct gaps over 1.2 eV, it missed the refractive index measured below the gap by 3% on average, while Abbe numbers were about a quarter too high, and absorption near the edge was often only half the measured."}, "caution": "Some of these results are doubtful; see the notes after them.", "structure": {"cell": {"a": 5.712, "b": 3.074, "c": 12.029}, "sites": [["Hf", "4c", 0.1575, 0.25, 0.2033], ["Ta", "4c", 0.2548, 0.25, 0.9507], ["N", "4c", 0.0304, 0.25, 0.3986], ["N", "4c", 0.1432, 0.25, 0.7844], ["N", "4c", 0.3713, 0.25, 0.5629]], "relaxed_in": "r²SCAN", "starting_structure": "a calculated one from the Alexandria database"}, "values": {"refractive_index_at_long_wavelengths": 3.57, "electronic_permittivity": 12.8, "refractive_index_at_589_nm": 3.78, "refractive_index_at_589_nm_by_polarisation": {"along a": 3.86, "along b": 4.17, "along c": 3.32}, "birefringence_at_long_wavelengths": 0.208, "birefringence_at_589_nm": 0.846, "abbe_number": null, "onset_of_direct_absorption_at_1_per_μm_eV": 0.86, "onset_above_band_gap_eV": 0.33, "onset_of_direct_absorption_at_10_per_μm_eV": 1.67, "direct_absorption_at_589_nm_per_μm": 19, "efficiency_of_an_ideal_solar_cell_0.5_μm_thick_by_direct_absorption_percent": 13.7}, "ground_state": {"method": "r²SCAN", "program": "dft", "energy_above_hull_meV_per_atom": 68, "magnetic_order": "none"}, "notes_on_the_results": {"notes": ["Every transition is moved up by 0.31 eV, which makes the least direct gap 0.53 eV, as in HSE06. That is also its band gap.", "The transition across r²SCAN's least direct gap, at Γ, is forbidden or nearly so: its Kane energy 2|p|²/m is under 0.01 eV. The first transition at that point whose mean Kane energy is 1 eV or more lies 2.30 eV higher.", "Direct absorption that is under 1 per μm, but can still matter in a thick piece, begins at the least direct gap of 0.53 eV.", "Some polarisation reaches 1 per μm at 0.59 eV, and at 1.22 eV all of them do, a spread of 0.63 eV. By axis, it is first reached at 0.65 eV along a, 1.22 eV along b and 0.59 eV along c.", "Up to 8 eV, the mean ε₂, smoothed by 0.1 eV, has peaks of 9.3 at 2.4 eV and 7.7 at 4.7 eV.", "Light of 589 nm lies above the direct gap, so the index there is the real part of a complex one, which we haven't tested and which can change fast with the wavelength. The mean index doesn't rise from 656 nm to 486, where it is 3.67 and 3.16, so it has no Abbe number.", "Sunlight (AM1.5G) offers 65.8 mA/cm² above the band gap of 0.53 eV, of which a film 500 nm thick on a mirror, with no reflection at its front, absorbs 56.3. With only the radiative loss of a perfect absorber with that gap, a film's efficiency would be 13.7%. That is as uncertain as the absorption near the edge.", "The shift exceeds the gap that it corrects, so the strength of the absorption near the edge is uncertain.", "The onsets share the error of HSE06's gap. In our tests on 27 semiconductors to which it gave under 1 eV, HSE06 missed the measured gap by 0.2 eV on average.", "The remaining notes are on the crystal's structure and ground state.", "In r²SCAN, a gap as narrow as this crystal's is often half the real one, or less."]}, "run_times": {"this_property": ["HSE06 single point with band energies, 2 runs (20 atoms, 135 k-points): 65 s (bands at 7 k-points) and 68 s (bands at 3 k-points) on 16 vCPUs (AMD EPYC).", "HSE06 single point (20 atoms, 135 k-points): 61 s on 16 vCPUs (AMD EPYC).", "r²SCAN single point with independent-particle optics (20 atoms, 144 k-points, 199 bands, k·p interpolation between the k-points): 2.1 min on 4 vCPUs (AMD EPYC).", "r²SCAN single point with independent-particle optics (20 atoms, 144 k-points, 1 k-point for the optics, 63 empty bands): 34 s on 4 vCPUs (AMD EPYC).", "Together these used 63 vCPU-minutes."]}}